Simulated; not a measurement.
{"formula": "Sc6Mg5Al", "space_group": "Cmmm", "property": "electric field gradients and quadrupole couplings", "method": {"name": "r²SCAN", "program": "dft", "known_error": "In our tests on 74 crystals, 83 quadrupole couplings of various elements lay typically 10% from the measured ones, and within 25% four times in five, though small ones can be far off."}, "notes": ["The gradients are for atoms at rest. Vzz is the tensor's principal value of largest size. A coupling is the size of eQVzz/h, for the isotope's tabulated quadrupole moment Q (Stone, IAEA, INDC(NDS)-0833, 2021). A site's number counts its element's sites in the structure's order."], "structure": {"cell": {"a": 5.024, "b": 15.094, "c": 7.109}, "sites": [["Sc", "4k", 0, 0, 0.26], ["Sc", "8n", 0, 0.3382, 0.2566], ["Mg", "2b", 0.5, 0, 0], ["Mg", "4i", 0, 0.1681, 0], ["Mg", "4j", 0, 0.1707, 0.5], ["Al", "2c", 0.5, 0, 0.5]], "relaxed_in": "r²SCAN", "starting_structure": "a calculated one from the Alexandria database"}, "values": {"sites": {"Sc1": {"Vzz_1e21_V_per_m2": 0.41, "asymmetry": 0.5, "isotope": "45Sc", "quadrupole_coupling_size_MHz": 2.16, "highest_NQR_line_MHz": 0.451}, "Sc2": {"Vzz_1e21_V_per_m2": -0.35, "asymmetry": 0.28, "isotope": "45Sc", "quadrupole_coupling_size_MHz": 1.86, "highest_NQR_line_MHz": 0.395}, "Mg1": {"Vzz_1e21_V_per_m2": 0.5, "asymmetry": 0.01, "isotope": "25Mg", "quadrupole_coupling_size_MHz": 2.4, "highest_NQR_line_MHz": 0.721}, "Mg2": {"Vzz_1e21_V_per_m2": -0.12, "asymmetry": 0.05, "isotope": "25Mg", "quadrupole_coupling_size_MHz": 0.575, "highest_NQR_line_MHz": 0.172}, "Mg3": {"Vzz_1e21_V_per_m2": -0.06, "asymmetry": 0.74, "isotope": "25Mg", "quadrupole_coupling_size_MHz": 0.277, "highest_NQR_line_MHz": 0.077}, "Al": {"Vzz_1e21_V_per_m2": 0.2, "asymmetry": 0.29, "Vzz_axis": "along a", "isotope": "27Al", "quadrupole_coupling_size_MHz": 0.718, "highest_NQR_line_MHz": 0.212}}}, "ground_state": {"method": "r²SCAN", "program": "dft", "energy_above_hull_meV_per_atom": 1, "magnetic_order": "none"}, "notes_on_the_results": {"notes": ["By Löwdin's projections, Al's p orbital along the axis of Vzz holds 1.06 electrons, and the two across it 1.07 each on average. These counts move charge from anions to cations, so they compare only between sites with like neighbours, and to about 0.03 electron. In our tests an imbalance of under 0.2 electron followed the gradient poorly.", "At Sc1, Sc2, Mg1, Mg2 and Mg3, a coarser mesh of k-points may change the gradient by up to a quarter, or by 0.04 × 10²¹ V/m² where it is small."]}, "run_times": {"this_property": ["r²SCAN single point with electric field gradients (12 atoms, 648 k-points): 15 s on 16 vCPUs (AMD EPYC).", "r²SCAN single point with electric field gradients (12 atoms, 320 k-points): 27 s on 4 vCPUs (AMD EPYC).", "r²SCAN single point (12 atoms, 320 k-points): 36 s on 4 vCPUs (AMD EPYC).", "Together these used 8.2 vCPU-minutes."]}}